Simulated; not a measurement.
{"formula": "SmPdSb2", "space_group": "P4/nmm", "property": "orbital make-up of the electronic states", "method": {"name": "r²SCAN, with Löwdin's projections of the states", "program": "our DFT code", "known_error": "In our tests on 61 crystals, our DFT code and VASP agreed within 0.05 eV on a centre and 1 point on a share nine times in ten, but another choice of orbitals often changes a share by 10 to 60% of itself, and typically moves a centre by 0.1 eV, or by 0.3 for an early metal's d and 0.7 for a metal's p."}, "notes": ["Our DFT code projects the states on free atoms' orbitals, made orthogonal by Löwdin's method, and our own script averages over energy, so counts and shares are approximate.", "A shell's centre is the mean energy of the middle 80% of its filled states, over all its element's atoms, and its marks are the means around their 10% and 90% points. Its count includes its share of the bonds, so a formally empty shell has one too.", "Energies are from the Fermi level, and states are counted down to −12 eV, or −17 for Sm 5d, Sb 5s and Sb 5p. A shell may have gaps between its marks, so its centre is a mean and needn't be a level. Weight in a distant band can pull a mark far out, and the centre too.", "Densities of states are of both spins, and are converged to about 5%, except beside narrow peaks and in dips. Those at the Fermi level are averaged over about 0.1 eV, so beside a steep edge they take in its tail.", "The rest of the states lies in shells that aren't named, such as most elements' outer s, or in no orbital, as between the atoms. Most metals' empty p shells aren't projected on, so their neighbours' counts and shares take in part of that weight.", "The d shell of Sm is wide enough to take in part of the neighbours' states, so its weight in the filled states and at the Fermi level can be too high.", "These states are calculated without spin–orbit coupling, which would split Sb 5p.", "The remaining notes are on the crystal's structure and ground state.", "Sm is calculated as trivalent, with its 4f electrons held in the core, so their moment and levels are left out. Its PAW file is pslibrary's, regenerated with an added f projector that was set by agreement with VASP.", "The ground state's values with spin–orbit coupling are our DFT code's without it, plus the changes that VASP finds in r²SCAN, since our DFT code can't add it with our PAW files that hold 4f electrons in the core."], "structure": {"origin_choice": 2, "cell": {"a": 4.451, "c": 9.792}, "sites": [["Sm", "2c", 0.25, 0.25, 0.2491], ["Pd", "2a", 0.75, 0.25, 0], ["Sb", "2b", 0.75, 0.25, 0.5], ["Sb", "2c", 0.25, 0.25, 0.8458]], "relaxed_in": "r²SCAN", "starting_structure": "a calculated one from the Materials Project"}, "values": {"filled_shells": {"Sm 5d": {"electrons_per_atom": 2.2, "centre_eV": -2.57, "lower_mark_eV": null, "upper_mark_eV": -0.4}, "Pd 4d": {"electrons_per_atom": 9.4, "centre_eV": -3.26, "lower_mark_eV": -4.8, "upper_mark_eV": -1.4}, "Sb 5s": {"electrons_per_atom": 1.6, "centre_eV": -9.54, "lower_mark_eV": -10.9, "upper_mark_eV": -4.7}, "Sb 5p": {"electrons_per_atom": 3.4, "centre_eV": -3.04, "lower_mark_eV": -5.6, "upper_mark_eV": -0.8}}, "states_at_the_fermi_level_per_eV_per_atom": 0.59, "mean_states_per_eV_per_atom_in_ranges_from_the_fermi_level": {"−1.5 to 0 eV": 0.57, "−0.3 to 0 eV": 0.63, "0 to 0.3 eV": 0.51, "0 to 1.5 eV": 0.31}, "shares_at_the_fermi_level_percent": {"Sb 5p": 45, "Sm 5d": 28, "Pd 4d": 20, "Sb 5s": 3, "the rest": 4}, "states_at_the_fermi_level_per_eV_per_atom_of_its_element": {"Sm 5d": 0.65, "Pd 4d": 0.48, "Sb 5s": 0.031, "Sb 5p": 0.53}}, "ground_state": {"method": "r²SCAN", "program": "our DFT code", "energy_above_hull_meV_per_atom": 37, "magnetic_order_without_4f_moments": "none"}, "notes_on_the_results": {"notes": ["Part of Sm 5d lies far down, among the s bands, which pull its lower mark down to −7.9 eV, so that isn't given as a value.", "Within 1.5 eV of the Fermi level the density of states, per eV and atom and averaged over about 0.1 eV, is highest (0.83) at −0.90 eV. Within 1.5 eV of the Fermi level it is lowest (0.18) at +1.15 eV."]}, "run_times": {"this_property": ["Our DFT code, r²SCAN single point with density of states (8 atoms, 256 k-points, 1,575-point k-mesh for the density of states): 16 s on 16 vCPUs (AMD EPYC)."]}}